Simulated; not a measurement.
{"series": "Binding of Cl⁻, to give M(I) with 1 × chloride, at a net charge of 0", "what_changes": "the element M", "about": "These values are gathered from the members' own records, and the series may have further members that aren't given here. A pair of members is compared in the methods that have both. The methods disagree on it if two put it in opposite orders, each by more than any stated margin, and it's otherwise too close to tell if one is within that margin. Signs are counted likewise. A percentage is null where the mean size is within the margin. Agreement between methods doesn't show that they're right.", "quantities": [{"quantity": "log₁₀ K of binding, with 12 outer waters", "methods_and_checks": ["Single points in def2-TZVPD and SMD water, with any CCSD(T) in a local approximation (DLPNO) and near its basis limit, on B3LYP-D4's structures and vibrations of the lowest forms that a learned potential proposed, at 25 °C. Any CCSD(T) has ωB97M-V's outer waters. All methods share their arrangements, which scatter by about 6 kJ/mol a solute, so small differences between members may be chance. Against 553 binding constants that were measured, or follow from measured constants, ωB97M-V's values with 12 outer waters were 2.5 powers of ten off on average (50% of their mean size), with a mean error of +1.8. The other methods' average misses were: PBE0-D3(BJ) 3.3, r²SCAN-D4 2.9, CCSD(T) 2.5 (on 131). Between like-charged cases that differ only in the ion or the ligand, the 2741 changes were off by 67% of their measured mean size, and 92% of the 1754 of a power of ten or more had the right sign. Within one oxidation state, the 2708 changes were off by 67% of their measured mean size, and 92% of the 1736 of a power of ten or more had the right sign. The check of ωB97M-V, whose marks were 2 powers of ten, 50% and 85%, was missed."], "members": [{"member": "Ag", "note": "[Ag(H₂O)₄]⁺ + Cl⁻ ⇌ [AgCl(H₂O)₃] + H₂O. Its record lists a doubt.", "ωB97M-V": 2.0, "PBE0-D3(BJ)": 2.8, "r²SCAN-D4": 1.9}, {"member": "Au", "note": "[Au(H₂O)₂]⁺ + Cl⁻ ⇌ [AuCl(H₂O)] + H₂O.", "ωB97M-V": 7.4, "PBE0-D3(BJ)": 7.2, "r²SCAN-D4": 6.5, "CCSD(T)": 10.0}], "agreement": {"margin": 0.5, "all methods": {"on_each_member's_sign": {"agree": 2, "disagree": 0}, "on_each_pair's_order": {"agree": 1, "disagree": 0}}, "PBE0-D3(BJ) against ωB97M-V": {"on_each_member's_sign": {"agree": 2, "disagree": 0}, "on_each_pair's_order": {"agree": 1, "disagree": 0}, "mean_difference": 0.3, "mean_absolute_difference_as_percent_of_the_mean_size": 10.6, "mean_absolute_difference_in_changes_between_members_as_percent_of_their_mean_size": 18.5}, "r²SCAN-D4 against ωB97M-V": {"on_each_member's_sign": {"agree": 2, "disagree": 0}, "on_each_pair's_order": {"agree": 1, "disagree": 0}, "mean_difference": -0.5, "mean_absolute_difference_as_percent_of_the_mean_size": 10.6, "mean_absolute_difference_in_changes_between_members_as_percent_of_their_mean_size": 14.8}}}, {"quantity": "log₁₀ K of binding, with no outer waters", "methods_and_checks": ["Single points in def2-TZVPD and SMD water, with any CCSD(T) in a local approximation (DLPNO) and near its basis limit, on B3LYP-D4's structures and vibrations of the lowest forms that a learned potential proposed, at 25 °C. Each species' form was chosen by ωB97M-V, allowing for outer waters, and so needn't be its lowest without them, or in another method. Against 553 binding constants that were measured, or follow from measured constants, ωB97M-V's values with no outer waters were 9.3 powers of ten off on average (185% of their mean size), with a mean error of +9.3. The other methods' average misses were: PBE0-D3(BJ) 10.0, r²SCAN-D4 10.1, LC-ωPBE-D3(BJ) 10.4, CCSD(T) 9.1 (on 188). Between like-charged cases that differ only in the ion or the ligand, the 2741 changes were off by 121% of their measured mean size, and 93% of the 1754 of a power of ten or more had the right sign. Within one oxidation state, the 2708 changes were off by 120% of their measured mean size, and 93% of the 1736 of a power of ten or more had the right sign. The check of ωB97M-V, whose marks were 2 powers of ten, 50% and 85%, was missed."], "members": [{"member": "Ag", "note": "[Ag(H₂O)₅]⁺ + Cl⁻ ⇌ [AgCl(H₂O)₂] + 3 H₂O. Its record lists a doubt.", "ωB97M-V": 12.7, "PBE0-D3(BJ)": 14.3, "r²SCAN-D4": 13.7, "LC-ωPBE-D3(BJ)": 14.2, "CCSD(T)": 15.8}, {"member": "Au", "note": "[Au(H₂O)₂]⁺ + Cl⁻ ⇌ [AuCl(H₂O)] + H₂O.", "ωB97M-V": 18.1, "PBE0-D3(BJ)": 19.7, "r²SCAN-D4": 19.7, "LC-ωPBE-D3(BJ)": 18.6, "CCSD(T)": 20.7}], "agreement": {"margin": 0.5, "all methods": {"on_each_member's_sign": {"agree": 2, "disagree": 0}, "on_each_pair's_order": {"agree": 1, "disagree": 0}}, "PBE0-D3(BJ) against ωB97M-V": {"on_each_member's_sign": {"agree": 2, "disagree": 0}, "on_each_pair's_order": {"agree": 1, "disagree": 0}, "mean_difference": 1.6, "mean_absolute_difference_as_percent_of_the_mean_size": 10.4, "mean_absolute_difference_in_changes_between_members_as_percent_of_their_mean_size": 0.0}, "r²SCAN-D4 against ωB97M-V": {"on_each_member's_sign": {"agree": 2, "disagree": 0}, "on_each_pair's_order": {"agree": 1, "disagree": 0}, "mean_difference": 1.3, "mean_absolute_difference_as_percent_of_the_mean_size": 8.4, "mean_absolute_difference_in_changes_between_members_as_percent_of_their_mean_size": 11.1}, "LC-ωPBE-D3(BJ) against ωB97M-V": {"on_each_member's_sign": {"agree": 2, "disagree": 0}, "on_each_pair's_order": {"agree": 1, "disagree": 0}, "mean_difference": 1.0, "mean_absolute_difference_as_percent_of_the_mean_size": 6.5, "mean_absolute_difference_in_changes_between_members_as_percent_of_their_mean_size": 18.5}, "CCSD(T) against ωB97M-V": {"on_each_member's_sign": {"agree": 2, "disagree": 0}, "on_each_pair's_order": {"agree": 1, "disagree": 0}, "mean_difference": 2.85, "mean_absolute_difference_as_percent_of_the_mean_size": 18.5, "mean_absolute_difference_in_changes_between_members_as_percent_of_their_mean_size": 9.3}}}, {"quantity": "the product's shortest bond from the centre to that ligand, in Å", "methods_and_checks": ["B3LYP-D4 in C-PCM water, with no outer waters. Each species' form was chosen by ωB97M-V, allowing for outer waters, and so needn't be its lowest without them, or in another method."], "members": [{"member": "Ag", "note": "In [AgCl(H₂O)₂].", "B3LYP-D4": 2.389}, {"member": "Au", "note": "In [AuCl(H₂O)].", "B3LYP-D4": 2.28}]}]}